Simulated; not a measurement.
{"formula": "K3ScNp2Te6", "space_group": "C2/m", "property": "band gap", "method": {"name": "HSE06, without phonons or spin–orbit coupling", "program": "dft", "known_error": "We have no test on such magnets, and in our tests on four magnetic dioxides of actinides HSE06 missed the measured gap by 0.3 eV on average."}, "notes": ["Whether the gap is direct is judged in the zone of the magnetic cell, which is twice as large as the crystal's primitive cell and folds its bands.", "Spin–orbit coupling, which is left out, splits a partly filled f shell, and may change this gap markedly.", "The remaining notes are on the crystal's structure and ground state.", "A partly filled 5f shell has several states in r²SCAN, and a calculation can end in one that is up to 0.1 eV per atom above the lowest, with another gap and another ranking of the magnetic orders.", "The ground state's moments on neptunium are the spins alone, without the orbital moments that spin–orbit coupling brings. The real moments on neptunium, and their order, may be quite different, or they may vanish.", "r²SCAN+rVV10 can choose the wrong magnetic order, or give one to a crystal that really has none."], "caution": "The crystal's structure or ground state is in some doubt; see the notes after the results.", "structure": {"cell": {"a": 7.764, "b": 13.479, "c": 8.494, "beta": 107.91}, "sites": [["K", "2a", 0, 0, 0], ["K", "4g", 0, 0.3278, 0], ["Sc", "2d", 0, 0.5, 0.5], ["Np", "4h", 0, 0.1655, 0.5], ["Te", "4i", 0.2548, 0, 0.7126], ["Te", "8j", 0.2279, 0.3418, 0.7102]], "relaxed_in": "r²SCAN+rVV10", "starting_structure": "a calculated one from the Alexandria database"}, "values": {"band_gap_eV": 1.6, "gap_type": "indirect", "least_direct_gap_eV": 1.75, "band_gap_with_spin_orbit_eV": null}, "ground_state": {"method": "r²SCAN+rVV10", "program": "dft", "energy_above_hull_meV_per_atom": 0, "band_gap_eV": 1.03, "band_gap_with_spin_orbit_eV": 0.74, "magnetic_order": "antiferromagnetic"}, "notes_on_the_results": {"notes": ["HSE06 with spin–orbit coupling isn't set up here for magnets. The change that the coupling makes in r²SCAN+rVV10 would leave a gap of 1.32 eV, but what it does to this partly filled shell there needn't hold in HSE06.", "The remaining notes are on the crystal's structure and ground state.", "In its magnetic order, a distortion strains the crystal by up to 0.3%, which is averaged out in the structure that is given.", "The ground state's band edges weren't searched for again with spin–orbit coupling, so its gap with that may be too wide."]}, "run_times": {"this_property": ["HSE06 single point with band energies, 2 runs (24 atoms, 8 k-points, bands at 5 k-points, spin-polarised): 93 to 94 min each on 32 vCPUs (Intel Xeon).", "PBEsol+U single point, with its SCF unconverged (24 atoms, 4 k-points, spin-polarised): 3.5 min on 4 vCPUs (Intel Xeon).", "PBEsol+U single point, 2 runs (24 atoms, 4 k-points, spin-polarised): 45 s to 21 min each on 4 vCPUs (Intel Xeon).", "PBEsol+U search for the lowest filling of the orbitals (24 atoms, 4 k-points, spin-polarised, light settings): 3.1 min on 16 vCPUs (Intel Xeon).", "Together these used 103 vCPU-hours."]}}